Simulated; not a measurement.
{"formula": "ZrTi4", "space_group": "I4/m", "property": "plasma frequency and Fermi velocity", "method": {"name": "r²SCAN", "program": "The DFT code and BoltzTraP2 26.3.1", "known_error": "In our tests on 28 metals, its plasma frequencies missed the measured ones by 13% in the median and were mostly too high, most of all in the magnets Fe and FeSn, at 1.7 and 2.6 times the measured."}, "notes": ["BoltzTraP2 interpolated the bands from 6132 irreducible k-points. The sums over the Fermi surface are at 300 K, without spin–orbit coupling. The plasma frequency is Drude's, unscreened. All electrons are taken to have one mean free path λ, which isn't calculated. Correlations that make electrons heavier are left out."], "values": {"plasma_frequency_eV": 3.28, "rms_fermi_velocity_1e5_m_per_s": 2.65, "resistivity_times_mean_free_path_1e-16_ohm_m2": 13.3, "lowest_plasma_frequency_eV": 2.92, "highest_plasma_frequency_eV": 3.44, "resistivity_times_mean_free_path_along_best_axis_1e-16_ohm_m2": 12.7, "resistivity_times_mean_free_path_along_worst_axis_1e-16_ohm_m2": 14.8}, "structure": {"cell": {"a": 6.634, "c": 4.201}, "sites": [["Zr", "2a", 0, 0, 0], ["Ti", "8h", 0.192, 0.4071, 0]], "relaxed_in": "r²SCAN", "starting_structure": "a calculated one from the Alexandria database"}, "ground_state": {"method": "r²SCAN", "program": "dft", "energy_above_hull_meV_per_atom": 100, "magnetic_order": "none"}, "notes_on_the_results": {"notes": ["The plasma frequency is 3.44 eV in the ab plane and 2.92 along c, with a root mean square of 3.28. On their own k-mesh, these sums have 1.08 states per eV and atom at the Fermi level.", "The resistivity times λ is 12.7 × 10⁻¹⁶ Ω m² in the ab plane and 14.8 along c, with a harmonic mean of 13.3."]}, "run_times": {"this_property": ["r²SCAN single point with band energies, 6 runs (5 atoms, 500 k-points): from 11 s (bands at 112 k-points) to 18 s (bands at 320 k-points) on 4 vCPUs (AMD EPYC), summing to 85 s.", "r²SCAN single point with band energies, 5 runs (5 atoms, 500 k-points): from 8 s (bands at 791 k-points) to 16 s (bands at 2,129 k-points) on 16 vCPUs (AMD EPYC), summing to 66 s.", "BoltzTraP2, band interpolation and Boltzmann transport, 4 runs (5 atoms, 8 bands): from 6 s (112 irreducible k-points) to 25 s (2,129 irreducible k-points) on 4 vCPUs (Intel Xeon), summing to 44 s.", "BoltzTraP2, band interpolation and Boltzmann transport (5 atoms, 8 bands, 6,132 irreducible k-points): 2.0 min on 32 vCPUs (Intel Xeon).", "Together these used 90 vCPU-minutes."]}}